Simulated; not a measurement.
{"film": "phosphosilicate glass with one P to eight Si", "guest": "Ni", "charge": "0", "method": "Plane-wave PAW DFT in our DFT code, at Γ, in fixed periodic cells with one added atom of the guest. Many starts were proposed by a learned potential, and r²SCAN found every structure here, with a cutoff of 330 eV, coarse grids and a held total spin. Energies are single points at those structures, with a free spin and the program's search for lower electronic states, in r²SCAN, r²SCAN+rVV10 and PBEsol at 570 eV, and in HSE06 and DD-PBE0 at 510 eV. (The cutoffs are smooth, and the program's warnings quote their upper ends, 10% higher.) Another method may prefer another site, spin or path than r²SCAN's. DD-PBE0 is PBE0 with 1/ε∞ of exact exchange, here 0.46. A full shell with a wide gap was tested for a magnetic state only in r²SCAN. There is no spin–orbit coupling, and no thermal or zero-point term. A cell's highest filled and lowest empty Kohn–Sham levels are given where they lie at the guest, shifted for its images, which can put them outside the gap.", "cells": "The film is modelled by 5 periodic cells, with no surface, which were chosen from 12 for a low energy and a wide gap. Each was built from chosen groups, with no dangling bond, by Wooten, Winer and Weaire's bond switching on our own rough springs, at a chosen 2.2 g/cm³, so its chemistry is assumed, and a deposited film has more defects. The learned potential PET-MAD-S 1.6 then relaxed each, with or without a brief anneal, and kept whichever of 50 or more local disturbances lowered it, and r²SCAN+rVV10 relaxed it to zero stress. This record uses 3 of them.", "check_against_measurements": "This film and charge haven't been checked. In the method's main check, which it missed, singly charged ions' barriers in SiO₂ and As₂Se₃ were about a quarter too low. Six looser comparisons were from 56% too low to 31% too high, and four disputed or doubtful measurements were missed by factors of 2 to 9.", "known_errors": "Cells' barriers scatter by a median 21% of their mean. A missed chain leaves a barrier too high, and a missed site too low. Searched twice as hard from another seed, 11 barriers under 2.8 eV moved by a mean of 7% (37% at worst). Higher ones are usually too high: 11 moved by a mean of 12% (39% at worst), mostly downwards. The RPA, at r²SCAN's structures, differed from 113 full shells' barriers by a mean of 4%, and VASP's r²SCAN from 14 barriers by 1%. In cells four times as large, 9 barriers at charge +1 moved by a mean of 1.4%, and 3 other saddles weren't found again. Real films have rarer and deeper traps, and other defects, than a few small cells do.", "film_alone": {"atoms_in_a_cell": {"Si": 32, "P": 4, "O": 74}, "density_g_per_cm3": 2.31, "r²SCAN_permittivity_at_Γ_as_a_median_of_three_cells": {"static": 4.0, "optical": 2.19}, "gap_at_Γ_eV": {"r²SCAN": 6.0, "r²SCAN+rVV10": 5.88, "PBEsol": 5.3, "HSE06": 7.1, "DD-PBE0": 10.04}}, "definitions": "A cell's barrier is the highest top on the lowest chain of hops found that takes the guest from its lowest site to a site at least 10 Å away, and counts from the lowest site. The search, in r²SCAN, pulled the guest from the low sites in many directions, ran elastic bands between some of them, converged the saddles that mattered, and relaxed to both sides of each. The other methods were run only at the first site and r²SCAN's one or two highest tops, so they can miss their own highest. It's that atom's own barrier, with no field and no other defect. The charge is the whole cell's, and the barrier has no correction for its images. The film's strain energy is that of its atoms as they stand, with the guest taken away, over the untouched film. Its lasting change compares the last site with the first, each emptied and relaxed. Two of the film's atoms count as bonded up to 0.33 Å over their covalent radii's sum, unless both are Si, Ge, B or P and they share two or more N, O or C neighbours. A bond is listed as broken or made only if their distance also changes by over 0.5 Å, and a metal's contacts with metals, Si or Ge aren't listed.", "this_charge's_mean_energy_over_the_stablest_at_mid-gap_eV": {"r²SCAN": 0.36, "HSE06": 1.1}, "mean_barrier_eV": {"r²SCAN": 2.06, "r²SCAN+rVV10": 2.06, "PBEsol": 1.91, "HSE06": 2.09, "DD-PBE0": 2.24}, "methods_spread_percent_of_r²SCAN's": 16, "methods_agree_on_the_cells'_order": true, "rates": {"about": "log₁₀ of the rate a second of such a move, from each method's mean barrier, with an assumed prefactor of 10¹³ a second, no field, and the film and the charge unchanged. An error of 0.2 eV is 1.5 powers of ten at 400 °C.", "100 °C": {"r²SCAN": -14.8, "r²SCAN+rVV10": -14.8, "PBEsol": -12.8, "HSE06": -15.2, "DD-PBE0": -17.3, "r²SCAN's_slowest_and_fastest_cells": [-22.2, -10.6]}, "400 °C": {"r²SCAN": -2.4, "r²SCAN+rVV10": -2.4, "PBEsol": -1.3, "HSE06": -2.6, "DD-PBE0": -3.8, "r²SCAN's_slowest_and_fastest_cells": [-6.5, -0.1]}}, "by_cell": {"cell 1": {"search": "9 paths that a learned potential proposed, 223 pulls (13 of them drawing together atoms of the film that had lost a bond) and 11 bands met 141 sites and 30 converged saddles, in 9,989 force calls, of which the last 3,906 gained little or nothing.", "barrier_eV": {"r²SCAN": 2.6, "r²SCAN+rVV10": 2.63, "PBEsol": 2.18, "HSE06": 2.92, "DD-PBE0": 3.62}, "r²SCAN": {"lowest_site": {"film's_bonds_changed": {"broken": {"P–O": 1}, "made": {"Si–O": 1}}, "neighbours_Å": "O 1.91, O 1.92, O 1.95, O 2.11", "guest's_Bader_charge_e": 1.33, "cell's_moment_μB": 2.0, "guest's_Hirshfeld_moment_μB": 1.69, "highest_filled_level": {"over_the_film's_valence_edge_eV": 1.4, "share_on_the_guest": 0.1}, "lowest_empty_level": {"over_the_film's_valence_edge_eV": 3.73, "share_on_the_guest": 0.82}, "film's_strain_energy_eV": 7.13, "atoms_within_3.6_Å_of_the_guest_xyz": "O 0.54 -1.16 1.42; O 0.77 -1.11 -1.36; O -1.84 -0.58 -0.30; O 1.63 1.33 0.19; O -0.41 2.61 0.97; P 2.00 -1.18 1.75; P -2.34 -1.37 -1.46; O 2.97 -0.59 0.74; P 0.38 -2.53 -1.79; Si 1.14 2.87 0.52; Si 3.11 0.71 -0.55; O 0.06 -3.39 -0.41; O -1.33 -2.34 -2.13; O -2.41 1.50 2.18"}, "highest_top": {"distance_from_the_lowest_site_Å": 5.8, "film's_bonds_changed_since_then": {"broken": {"Si–O": 1}, "made": {"P–O": 1}}, "neighbours_Å": "O 2.16, O 2.21", "guest's_Bader_charge_e": 0.18, "cell's_moment_μB": 2.0, "guest's_Hirshfeld_moment_μB": 1.57, "highest_filled_level": {"over_the_film's_valence_edge_eV": 4.33, "share_on_the_guest": 0.57}, "lowest_empty_level": {"over_the_film's_valence_edge_eV": 5.51, "share_on_the_guest": 0.47}, "film's_strain_energy_eV": 0.14, "atoms_within_3.6_Å_of_the_guest_xyz": "O -0.34 -1.62 1.38; O 1.71 1.06 0.91; Si -1.13 -2.61 0.34; O -2.26 -1.75 -0.42; Si 1.88 2.32 -0.13; Si 1.35 1.05 2.51; O -1.98 -0.05 -2.43; O 0.49 3.11 -0.10; O 2.17 1.79 -1.61; O 1.39 -0.49 2.96; Si 0.59 -1.86 2.70; O -0.05 -3.31 -0.65; O -0.05 1.77 2.93; O 0.01 1.61 -3.12; Si -2.74 -1.34 -1.90"}, "hops": [{"top_eV": 1.38, "neighbours_at_the_top_Å": "O 1.85, O 1.88, O 1.90", "next_site_eV": 0.28, "neighbours_there_Å": "O 1.90, O 1.98, O 2.02, O 2.03", "guest_moves_Å": 0.9, "film's_largest_move_Å": 1.6, "lesser_sites_passed": 2}, {"top_eV": 0.91, "neighbours_at_the_top_Å": "O 1.85, O 1.99, O 2.00, O 2.09", "next_site_eV": 0.39, "neighbours_there_Å": "O 1.83, O 1.94, O 2.04, O 2.09", "guest_moves_Å": 2.1, "film's_largest_move_Å": 1.6, "lesser_sites_passed": 1}, {"top_eV": 2.41, "neighbours_at_the_top_Å": "O 1.80, O 1.83, O 2.05, P 2.08", "next_site_eV": 0.89, "neighbours_there_Å": "O 1.82, O 2.02, P 2.16", "guest_moves_Å": 0.8, "film's_largest_move_Å": 2.1, "lesser_sites_passed": 1}, {"top_eV": 2.37, "neighbours_at_the_top_Å": "O 2.11, O 2.15, P 2.16", "next_site_eV": 1.81, "neighbours_there_Å": "O 2.00, O 2.11, P 2.20, O 2.31", "guest_moves_Å": 1.1, "film's_largest_move_Å": 2.2, "lesser_sites_passed": 1}, {"top_eV": 2.36, "neighbours_at_the_top_Å": "O 1.95, O 2.18", "next_site_eV": 2.01, "neighbours_there_Å": "O 1.97, O 2.07, Si 2.35", "guest_moves_Å": 0.9, "film's_largest_move_Å": 0.9}, {"top_eV": 2.6, "neighbours_at_the_top_Å": "O 2.16, O 2.21", "next_site_eV": 2.13, "neighbours_there_Å": "O 2.04, O 2.16, Si 2.31", "guest_moves_Å": 7.5, "film's_largest_move_Å": 0.9, "lesser_sites_passed": 5}], "film's_bonds_changed_at_the_end": {"broken": {"Si–O": 1}, "made": {"P–O": 1}}, "lasting_change_in_the_film_eV": -0.15}}, "cell 2": {"search": "169 pulls and 11 bands met 109 sites and 19 converged saddles, in 5,553 force calls, of which the last 3,966 gained little or nothing.", "barrier_eV": {"r²SCAN": 1.75, "r²SCAN+rVV10": 1.73, "PBEsol": 1.66, "HSE06": 1.41, "DD-PBE0": 1.17}, "r²SCAN": {"lowest_site": {"film's_bonds_changed": {"broken": {"P–O": 1}}, "neighbours_Å": "O 1.77, P 1.97, O 2.04, O 2.14", "guest's_Bader_charge_e": 0.67, "cell's_moment_μB": 0, "highest_filled_level": {"over_the_film's_valence_edge_eV": 2.5, "share_on_the_guest": 0.8}, "lowest_empty_level": {"over_the_film's_valence_edge_eV": 4.6, "share_on_the_guest": 0.51}, "film's_strain_energy_eV": 5.02, "atoms_within_3.6_Å_of_the_guest_xyz": "O 0.19 1.29 1.19; P -1.40 0.42 -1.31; O -0.79 -0.94 -1.63; O 1.18 -1.39 1.12; Si -0.45 2.74 1.03; O -2.91 0.38 -0.87; Si 1.04 -2.88 0.37; O -1.43 1.47 -2.49; Si 2.12 -0.81 2.37; O -0.46 -3.39 0.02; O 1.85 -2.73 -1.02; O -1.96 2.88 0.36; O 1.01 1.07 -3.28"}, "highest_top": {"distance_from_the_lowest_site_Å": 3.0, "film's_bonds_changed_since_then": {"made": {"P–O": 1}}, "neighbours_Å": "O 1.85", "guest's_Bader_charge_e": 0.21, "cell's_moment_μB": 0.0, "guest's_Hirshfeld_moment_μB": 0.25, "highest_filled_level": {"over_the_film's_valence_edge_eV": 4.39, "share_on_the_guest": 0.84}, "film's_strain_energy_eV": 0.36, "atoms_within_3.6_Å_of_the_guest_xyz": "O -0.85 -0.36 -1.60; Si -2.04 0.79 -1.48; O 1.96 0.79 -1.61; Si -0.28 -1.72 -2.35; O -1.82 2.33 -1.00; Si 2.42 -0.74 -1.85; O -1.55 2.18 1.65; O 2.37 0.25 2.08; O -3.19 0.14 -0.47; O 2.77 -1.58 -0.52; O -2.56 -0.26 1.98; O 1.29 -1.49 -2.70; O -2.51 -2.21 0.35; P -3.15 -0.95 0.68; O -0.43 -3.10 -1.57; Si -1.58 3.18 0.37"}, "hops": [{"top_eV": 1.75, "neighbours_at_the_top_Å": "O 1.85", "next_site_eV": 0.17, "neighbours_there_Å": "O 1.87, O 1.87, Si 2.17", "guest_moves_Å": 4.8, "film's_largest_move_Å": 1.2, "lesser_sites_passed": 3}, {"top_eV": 0.93, "top_is": "the highest point of a pull or a band, as no saddle converged", "neighbours_at_the_top_Å": "O 1.88, O 1.90, Si 2.75", "next_site_eV": 0.5, "neighbours_there_Å": "O 1.86, O 1.87, Si 2.24", "guest_moves_Å": 1.5, "film's_largest_move_Å": 0.9}, {"top_eV": 1.39, "neighbours_at_the_top_Å": "O 1.84, Si 2.19", "next_site_eV": 0.74, "neighbours_there_Å": "O 1.81, O 1.93, Si 2.07, O 2.46", "guest_moves_Å": 2.4, "film's_largest_move_Å": 0.8, "lesser_sites_passed": 1}, {"top_eV": 1.21, "neighbours_at_the_top_Å": "O 1.84, P 2.05, O 2.25, O 2.40, O 2.44", "next_site_eV": 0.82, "neighbours_there_Å": "O 1.78, O 1.98, P 2.12", "guest_moves_Å": 2.6, "film's_largest_move_Å": 1.2, "lesser_sites_passed": 1}, {"top_eV": 1.54, "neighbours_at_the_top_Å": "O 1.84, O 2.19, Si 2.31, Si 2.32, O 2.45", "next_site_eV": 0.45, "neighbours_there_Å": "O 1.87, O 1.87, Si 2.15", "guest_moves_Å": 1.5, "film's_largest_move_Å": 1.3, "lesser_sites_passed": 2}, {"top_eV": 1.24, "neighbours_at_the_top_Å": "O 1.86, O 2.24, Si 2.29, O 2.31, Si 2.54", "next_site_eV": 1.04, "neighbours_there_Å": "O 1.88, O 1.97, Si 2.18", "guest_moves_Å": 1.7, "film's_largest_move_Å": 0.5}], "film's_bonds_changed_at_the_end": {"made": {"P–O": 1}}, "lasting_change_in_the_film_eV": 0.0}}, "cell 3": {"search": "179 pulls and 7 bands met 114 sites and 28 converged saddles, in 5,904 force calls, of which the last 3,796 gained little or nothing.", "barrier_eV": {"r²SCAN": 1.83, "r²SCAN+rVV10": 1.82, "PBEsol": 1.9, "HSE06": 1.94, "DD-PBE0": 1.95}, "r²SCAN": {"lowest_site": {"film's_bonds_changed": {"broken": {"Si–O": 1}, "made": {"Si–O": 1}}, "neighbours_Å": "O 1.85, O 1.90, O 2.02, Si 2.09", "guest's_Bader_charge_e": 0.17, "cell's_moment_μB": 0, "highest_filled_level": {"over_the_film's_valence_edge_eV": 3.22, "share_on_the_guest": 0.91}, "film's_strain_energy_eV": 2.58, "atoms_within_3.6_Å_of_the_guest_xyz": "O 1.28 -0.64 1.18; O -0.73 1.25 -1.22; O -1.33 -1.44 0.48; Si 0.79 1.88 -0.45; P 2.44 0.20 0.66; O 2.27 1.73 0.62; Si -2.18 1.82 -0.82; O 1.15 -0.56 -2.67; O 3.02 -0.26 -0.73; P -1.28 -2.43 1.57; O -2.44 1.95 0.78; O 0.15 3.23 0.20; O 1.55 2.36 -1.84; O 0.10 -3.12 1.74"}, "highest_top": {"distance_from_the_lowest_site_Å": 9.9, "film's_bonds_changed_since_then": "none", "neighbours_Å": "O 1.76, P 2.10, O 2.38", "guest's_Bader_charge_e": 0.54, "cell's_moment_μB": 0, "highest_filled_level": {"over_the_film's_valence_edge_eV": 3.13, "share_on_the_guest": 0.83}, "lowest_empty_level": {"over_the_film's_valence_edge_eV": 4.86, "share_on_the_guest": 0.49}, "film's_strain_energy_eV": 3.38, "atoms_within_3.6_Å_of_the_guest_xyz": "O 1.44 0.36 -0.93; P 0.40 -0.16 -2.05; O 0.75 0.94 2.06; O -1.73 1.06 1.51; O -1.67 -1.54 1.21; Si -2.65 -0.24 1.25; O -0.99 -0.80 -2.80; Si -0.67 1.51 2.65; O 1.31 -1.31 -2.72; O 0.56 1.07 -3.11; O -3.36 -0.01 -0.16; O 1.18 -3.08 -0.76; Si 2.34 1.35 2.18; O 0.42 -3.08 1.68; Si -0.94 -2.54 2.30"}, "hops": [{"top_eV": 1.16, "neighbours_at_the_top_Å": "O 1.81, O 1.82", "next_site_eV": 0.47, "neighbours_there_Å": "O 1.80, O 1.88, P 2.02, O 2.42", "guest_moves_Å": 1.1, "film's_largest_move_Å": 1.2, "lesser_sites_passed": 1}, {"top_eV": 1.46, "neighbours_at_the_top_Å": "O 1.86, O 2.02, P 2.03, O 2.28", "next_site_eV": 0.3, "neighbours_there_Å": "O 1.84, O 1.93, O 2.10, Si 2.14", "guest_moves_Å": 2.3, "film's_largest_move_Å": 1.4}, {"top_eV": 1.64, "neighbours_at_the_top_Å": "O 1.86, Si 2.21, O 2.21, O 2.30, O 2.38", "next_site_eV": 1.14, "neighbours_there_Å": "O 1.87, O 1.91, O 2.15, Si 2.17", "guest_moves_Å": 2.6, "film's_largest_move_Å": 0.7, "lesser_sites_passed": 2}, {"top_eV": 1.66, "neighbours_at_the_top_Å": "O 1.87, Si 2.15, O 2.20, O 2.25, O 2.26", "next_site_eV": 0.9, "neighbours_there_Å": "O 1.80, O 1.89, Si 2.16", "guest_moves_Å": 2.2, "film's_largest_move_Å": 1.4, "lesser_sites_passed": 3}, {"top_eV": 1.83, "neighbours_at_the_top_Å": "O 1.85, O 1.96", "next_site_eV": 1.18, "neighbours_there_Å": "O 1.85, O 1.94", "guest_moves_Å": 1.7, "film's_largest_move_Å": 0.9, "lesser_sites_passed": 1}, {"top_eV": 1.83, "neighbours_at_the_top_Å": "O 1.76, P 2.10, O 2.38", "next_site_eV": 1.45, "neighbours_there_Å": "O 1.77, O 1.97, P 2.14", "guest_moves_Å": 3.6, "film's_largest_move_Å": 1.5, "lesser_sites_passed": 2}], "film's_bonds_changed_at_the_end": "none", "lasting_change_in_the_film_eV": 0.0}}}, "doubts": ["Some of these results are doubtful; see the notes after them."], "notes_on_the_results": {"doubts": ["At the highest top in cell 1, the state in PBEsol has a moment of about 0 μB, but the structure was found with 2.", "At the highest top in cell 1, the program questions the state or energy in r²SCAN, r²SCAN+rVV10, PBEsol, HSE06 and DD-PBE0 (changed_orbitals).", "At the highest top in cell 2, the state in DD-PBE0 has opposite spins on different atoms, but the structure was found without spin.", "At the highest top in cell 3, the state in DD-PBE0 has opposite spins on different atoms, but the structure was found without spin."]}, "run_times": ["further relaxations at one charge, in r²SCAN at the searches' cutoff, in our DFT code, 3 runs (111 atoms): 122 to 343 s each on one H100.", "a stretch of the search for hops, in r²SCAN at the searches' cutoff, in our DFT code, 4 runs (111 atoms): 719 to 1,377 s each on one H100.", "searches for saddles and their ends with a learned potential, and not DFT, 2 runs (111 atoms): 581 to 680 s each on one shared H100.", "saddles from proposed paths, in r²SCAN at the searches' cutoff, in our DFT code (111 atoms): 758 s on one H100.", "single points in r²SCAN, with the search for lower states, in our DFT code, 11 runs (110 to 111 atoms): 67 to 1,454 s each on 8 vCPUs (AMD EPYC, AMD EPYC 9755, Intel Xeon, Intel Xeon 6975P-C).", "single points in r²SCAN, then r²SCAN+rVV10, then PBEsol, with the search for lower states, in our DFT code, 8 runs (111 atoms): 176 to 514 s each on 8 vCPUs (AMD EPYC, Intel Xeon 6975P-C).", "single points in HSE06, then DD-PBE0, with the search for lower states, in our DFT code, 8 runs (111 atoms): 36 to 83 s each on one H100.", "relaxations of the film with the guest taken out, in r²SCAN at the searches' cutoff, in our DFT code, 3 runs (110 atoms): 159 to 258 s each on 4 vCPUs (AMD EPYC).", "bands that could complete a lower chain, in r²SCAN at the searches' cutoff, in our DFT code (111 atoms): 45 s on one H100."]}